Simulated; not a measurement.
{"formula": "MgZnO2", "space_group": "Pmc2_1", "property": "a dopant's or impurity's charge states, levels and formation energy", "of": {"defect": "Be on Zn's site"}, "series": ["Guests on Zn's site in MgZnO2 (Pmc2_1)", "Be on Zn's site in different crystals"], "results": {"r²SCAN": {"method": {"name": "r²SCAN supercell at one k-point, searched from several starting structures in PBEsol, corrected for its size, and set against HSE06's band edges, with the energies of the states that are stable or nearly so from a larger supercell of 160 atoms", "program": "VASP 6.6.1 for the supercells and the alignment of the band edges, and our DFT code for the host's permittivities, gap in HSE06 and competing phases, with our own scripts for the search, the relaxations and the size correction", "known_error": "As it's run here, against 16 measured levels of s and p elements on a site (12 in Si or Ge), this method was 0.09 eV off on average, or 7% of the gap (34% at worst), where guessing mid-gap is 31% off. That passed our mark. It gave no value for 2 more. The tests of the method as it's run here weren't blind: the calculation, and our rules for which values count, were refined after results on those cases had been seen, though nothing was fitted to them. Localised holes have come out as much as 0.8 eV too deep, which for Zn in Ga₂O₃ was 108% of the measured depth. Formation energies were checked only for 8 interstitial 3d metals in Si, and were 0.43 eV (16%) from measured ones on average, and mostly too low.", "formation_energies": "They are VASP's, all raised by 0.05 eV, which is our DFT code's difference from it on single points at a charge of 0, each with its own elements. That is because VASP's PAW files here are lighter."}, "values": {"host_band_gap_in_HSE06_eV": 3.87, "stable_charges": [1, 0], "transition_levels": [{"charges": "+1/0", "rests_on": "the carrier's orbital in the distorted cell without it, which avoids self-interaction", "above_valence_band_eV": 0.45, "below_conduction_band_eV": 3.41, "kind": "hole localised at the defect"}], "formation_energy_with_fermi_level_at_valence_band_top_eV": {"+2": 0.93, "+1": 0.25, "0": 0.7}, "formation_energy_with_fermi_level_in_mid_gap_eV": 0.7, "growth_for_these_energies": {"favours_the_defect": "most", "chemical_potentials_from_elements_at_0_K_eV": {"Be": -2.67, "Zn": 0.0}, "in_equilibrium_with": ["the phases into which the crystal would decompose, in its place", "solid ZnO from the Materials Project", "solid BeO from the Materials Project"]}, "unpaired_electrons": {"+1": 1, "0": 0}, "capture_of_a_carrier": {"charge_before": 1, "captures": "electron", "zero_phonon_line_eV": 3.41, "relaxation_energy_eV": 1.28, "mean_phonon_energy_meV": 46, "huang_rhys_factor": 27.8, "classical_barrier_to_nonradiative_capture_eV": 0.89, "emission_peak_if_radiative_eV": 2.13, "emission_width_at_300_K_eV": 0.68}}, "bader_charges": {"method": "Bader's partition of r²SCAN's density in our DFT code, on VASP's structures and spins, in units of e. They are usually much smaller than formal charges.", "by_the_cell's_charge": {"0": {"guest": 1.77, "atom_that_it_replaces": 1.27, "nearest_neighbours": [{"element": "O", "count": 4, "mean_charge": -1.62, "in_the_perfect_crystal": -1.5}]}}}, "second_code": {"method": "Our DFT code repeated the stable states in r²SCAN as single points on VASP's structures and spins, with its own PAW files and its own energies of the elements. It then searched each for a lower electronic state, with the spin free and the atoms held. The structures, the band edges, any change in a larger supercell and any hydrogen-like estimate are taken from the first calculation, so those aren't checked. For a localised carrier only the closed shell at its structure was repeated, since its energy is taken from that.", "levels_above_valence_band": {"(+1/0)": {"VASP_eV": 0.45, "dft_eV": 0.47, "difference_as_percent_of_the_gap": 0.4}}, "formation_energy_from_the_elements_in_mid_gap": {"VASP_eV": -2.02, "dft_eV": -1.97, "difference_as_percent": 2.5}, "search_by_charge": {"0": "It found no state more than 0.05 eV lower."}}}, "HSE06": {"method": {"name": "HSE06 supercell at one k-point, with the atoms relaxed from where r²SCAN left them after a search in PBEsol, and corrected for its size, with r²SCAN's changes of energy in a larger supercell of 160 atoms", "program": "Our DFT code, after the semilocal runs in VASP 6.6.1, with our own scripts for the search, the relaxations and the size correction", "known_error": "As it's run here, against 18 measured levels of s and p elements on a site (13 in Si or Ge), this method was 0.08 eV off on average, or 9% of the gap (36% at worst), and mostly too high, where guessing mid-gap is 32% off. That passed our mark. The tests of the method as it's run here weren't blind: the calculation, and our rules for which values count, were refined after results on those cases had been seen, though nothing was fitted to them. It usually binds a localised hole less deeply than the study in r²SCAN does."}, "values": {"stable_charges": null, "transition_levels": null}}, "DD-RSH-CAM": {"method": {"name": "DD-RSH-CAM supercell at one k-point, with the atoms relaxed from where r²SCAN left them after a search in PBEsol, and corrected for its size, with r²SCAN's changes of energy in a larger supercell of 160 atoms", "program": "Our DFT code, after the semilocal runs in VASP 6.6.1, with our own scripts for the search, the relaxations and the size correction", "known_error": "As it's run here, against 16 measured levels of s and p elements on a site (13 in Si or Ge), this method was 0.10 eV off on average, or 10% of the gap (42% at worst), and mostly too high, where guessing mid-gap is 31% off. That passed our mark. It gave no value for 2 more. The tests of the method as it's run here weren't blind: the calculation, and our rules for which values count, were refined after results on those cases had been seen, though nothing was fitted to them. Localised holes have come out over 1 eV too deep, which for Li in MgO is over 150% of the measured depth."}, "values": {"host_band_gap_eV": 5.73, "stable_charges": [2, 1, 0], "transition_levels": [{"charges": "+2/+1", "above_valence_band_eV": 0.99, "below_conduction_band_eV": 4.75}, {"charges": "+1/0", "above_valence_band_eV": 1.82, "below_conduction_band_eV": 3.91}], "capture_of_a_carrier": {"charge_before": 1, "captures": "electron", "zero_phonon_line_eV": 3.91, "mean_phonon_energy_meV": 49, "huang_rhys_factor": 32.2, "classical_barrier_to_nonradiative_capture_eV": 0.87, "emission_peak_if_radiative_eV": 2.34, "emission_width_at_300_K_eV": 0.76}, "further_charges_may_be_stable": true}}}, "formation_energy_from_the_elements_in_mid_gap": {"about": "The guest comes from its element at 0 K, and any atom that it replaces returns to its own, so no compound limits their chemical potentials. The Fermi level is in the middle of HSE06's gap, and each method has its own lowest charge there. The elements have r²SCAN's structures and magnetic orders in each method, but for weak moments and moves worth under 0.05 eV, and any change that r²SCAN found in a larger supercell is added in each. Unless it's noted otherwise, the r²SCAN and rev-vdW-DF2 values are VASP's, shifted by our DFT code's difference from it on single points in r²SCAN. The HSE06 value comes from the same code and supercells as its levels, with no dispersion forces. The rev-vdW-DF2 value comes from single points in VASP on r²SCAN's structures and spins, at each charge within 0.5 eV of the lowest in r²SCAN. HSE06's and rev-vdW-DF2's formation energies haven't been checked against measurements.", "r²SCAN": {"program": "VASP, shifted towards our DFT code", "charge": 0, "energy_eV": -1.97}, "HSE06": {"no_value": "It isn't settled in this method."}, "rev-vdW-DF2": {"program": "VASP, shifted towards our DFT code", "charge": 0, "energy_eV": -2.28}, "agreement": {"on_the_sign": "they agree", "spread_eV": 0.31, "spread_as_percent_of_the_mean_size": 15}}, "explaining_quantities": {"about": "These are for the first supercell, and the charges that came out stable, except those whose energy is only an estimate. Each functional relaxes from the last one's structure, and stops once it's predicted to gain under 8 meV more (16 in r²SCAN, after its first step), so distances may be a few hundredths of an Å off its own minimum, or still the last one's. One k-point can split bonds that should be equal, by as much as 6% for a soft centre in a narrow gap, and so a splitting of that size doesn't show a real distortion. A guest's move off its site may be false too. Orbitals are Kohn–Sham ones at the supercell's one k-point, which misses the band edges, and count from that functional's own valence-band top with no correction for the cell's charge, so they aren't transition levels. The nearest atoms needn't all be bonded.", "host_band_edges_on_r²SCAN's_structure_with_the_mean_potentials_aligned": {"r²SCAN": {"valence_band_top_eV": 0.0, "conduction_band_bottom_eV": 2.66}, "HSE06": {"valence_band_top_eV": -0.92, "conduction_band_bottom_eV": 2.95}}, "host_static_permittivity_in_r²SCAN_principal_values": [6.5, 6.9, 7.7], "r²SCAN": {"moments_and_shares": "within VASP's atomic spheres", "nearest_atoms_of_the_replaced_atom_Å": {"O": [1.97, 1.98, 1.98, 1.99]}, "by_charge": {"+1": {"nearest_atoms_Å": {"O": [1.59, 1.6, 1.6, 2.8]}, "guest_off_its_site_Å": 0.54, "largest_move_of_a_host_atom_Å": 0.28, "percent_of_the_trapped_carrier_on_the_guest": 0}, "0": {"no_atom_moved_in_this_functional": true, "nearest_atoms_Å": {"O": [1.7, 1.71, 1.74, 1.74]}, "guest_off_its_site_Å": 0.04, "largest_move_of_a_host_atom_Å": 0.26, "the_cell's_moment_μB": 0, "highest_filled_orbital": {"eV": -0.02, "percent_on_the_guest": 0}, "lowest_empty_orbital": {"eV": 3.54, "percent_on_the_guest": 1}}}}, "HSE06": {"moments_and_shares": "Hirshfeld's and Voronoi's, in our DFT code", "nearest_atoms_of_the_replaced_atom_Å": {"O": [1.97, 1.98, 1.98, 1.99]}, "by_charge": {"+2": {"is_settled": false, "nearest_atoms_Å": {"O": [1.71, 1.71]}, "guest_off_its_site_Å": 0.3, "largest_move_of_a_host_atom_Å": 0.89, "the_cell's_moment_μB": 0, "highest_filled_orbital": {"eV": -0.06, "percent_on_the_guest": 0}, "lowest_empty_orbital": {"eV": 4.47, "percent_on_the_guest": 1}}, "0": {"is_settled": false, "nearest_atoms_Å": {"O": [1.7, 1.71, 1.74, 1.74]}, "guest_off_its_site_Å": 0.04, "largest_move_of_a_host_atom_Å": 0.26, "the_cell's_moment_μB": 0, "highest_filled_orbital": {"eV": 0.0, "percent_on_the_guest": 0}, "lowest_empty_orbital": {"eV": 4.77, "percent_on_the_guest": 1}}}}, "DD-RSH-CAM": {"moments_and_shares": "Hirshfeld's and Voronoi's, in our DFT code", "nearest_atoms_of_the_replaced_atom_Å": {"O": [1.98, 1.98, 1.98, 1.99]}, "by_charge": {"+2": {"nearest_atoms_Å": {"O": [1.71, 1.71]}, "guest_off_its_site_Å": 0.29, "largest_move_of_a_host_atom_Å": 0.91, "the_cell's_moment_μB": 0, "highest_filled_orbital": {"eV": -0.1, "percent_on_the_guest": 0}, "lowest_empty_orbital": {"eV": 6.43, "percent_on_the_guest": 1}}, "+1": {"nearest_atoms_Å": {"O": [1.59, 1.59, 1.59], "Mg": [2.82]}, "guest_off_its_site_Å": 0.57, "largest_move_of_a_host_atom_Å": 0.35, "the_cell's_moment_μB": 1, "moment_on_the_guest_μB": 0.01, "highest_filled_orbital": {"eV": -0.11, "percent_on_the_guest": 0}, "lowest_empty_orbital": {"eV": 4.48, "percent_on_the_guest": 2}}, "0": {"nearest_atoms_Å": {"O": [1.71, 1.72, 1.74, 1.74]}, "guest_off_its_site_Å": 0.04, "largest_move_of_a_host_atom_Å": 0.27, "the_cell's_moment_μB": 0, "highest_filled_orbital": {"eV": -0.02, "percent_on_the_guest": 0}, "lowest_empty_orbital": {"eV": 6.67, "percent_on_the_guest": 1}}}}}, "structure": {"host": {"relaxed_in": "r²SCAN", "relaxed_by": "our DFT code", "cell": {"a": 3.265, "b": 5.614, "c": 5.153}, "sites": [["Mg", "2a", 0, 0.1706, 0], ["Zn", "2b", 0.5, 0.333, 0.5002], ["O", "2a", 0, 0.1638, 0.6163], ["O", "2b", 0.5, 0.3324, 0.1146]], "starting_structure": "an ordered model of a disordered alloy, made by putting other elements into a structure from the Materials Project or the Crystallography Open Database and relaxing it with the learned potential PET-OMat"}, "defect_in_r²SCAN": {"supercell_vectors_Å": [[-6.529, 5.614, 5.153], [-6.529, 5.614, -5.153], [-6.529, -5.614, 5.153]], "the_16_nearest_atoms_from_the_guest_by_charge_Å": {"+1": [["O", -0.36, 1.4, 0.67], ["O", -0.39, -0.23, -1.53], ["O", 1.01, -1.03, 0.69], ["O", -2.33, -1.3, 0.86], ["Mg", 1.22, 2.54, 0.2], ["Zn", 2.86, -0.23, 0.19], ["Mg", 1.2, -1.16, -2.35], ["Zn", -0.44, 1.63, -2.37], ["Mg", 1.16, -1.12, 2.71], ["Zn", -0.42, 1.58, 2.72], ["Mg", -2.03, 2.46, 0.19], ["Mg", 1.15, -3.01, 0.19], ["Mg", -2.03, -1.12, -2.31], ["O", 1.2, 2.57, -1.77], ["O", 2.84, -0.27, -1.79], ["O", 2.84, 1.63, 0.79]], "0": [["O", 0.0, -0.01, -1.7], ["O", 0.0, 1.63, 0.54], ["O", -1.42, -0.84, 0.55], ["O", 1.42, -0.84, 0.55], ["Mg", -1.61, -0.9, -2.46], ["Mg", 1.6, -0.89, -2.46], ["Zn", 0.0, 1.83, -2.48], ["Zn", 0.0, 1.82, 2.55], ["Mg", 1.6, -0.88, 2.55], ["Mg", -1.6, -0.88, 2.55], ["Mg", -1.61, 2.71, 0.04], ["Mg", 1.61, 2.71, 0.04], ["Zn", 3.2, -0.01, 0.04], ["Zn", -3.2, -0.01, 0.04], ["Mg", -1.59, -2.78, 0.05], ["Mg", 1.59, -2.78, 0.05]]}}}, "notes": {"on all the methods": ["Charges from +2 to −2 were calculated, in a supercell of 64 atoms whose images lie 10.0 Å apart. There, at one mean-value k-point, away from Γ, VASP relaxed 40 defect structures with PBEsol, and then, with r²SCAN, the best at each charge that the defect held. A relaxation stops, often at its first step in the second functional, once it is predicted to gain under 4 meV more in the first or 8 meV in the second (16 after its first step), and that gain is counted. One that runs out of steps may have up to 50 meV left. The size correction (after Kumagai and Oba) uses a static permittivity of 6.5 to 7.7 by axis. Of the structures in PBEsol, 16 began from random distortions, at charges of +2 and 0, and twelve of these came to no usable end. Where PBEsol left other forms near the best there, the lowest few were relaxed in r²SCAN too. That stage found no clearly lower state that is counted.", "An electron that might trap itself beside it wasn't sought.", "Every value leaves out spin–orbit coupling, which in r²SCAN hardly changes the host's gap.", "The host was relaxed with its symmetry kept. On a coarser k-mesh that both codes took, VASP's gap with the supercell's PAW files differs from our DFT code's in HSE06 by −0.040 eV (−1.0%), and in DD-RSH-CAM by −0.059 eV (−1.0%). The conduction-band bottom is set by our DFT code's gap, so depths below it from VASP's cells would change by as much against VASP's own.", "DD-RSH-CAM's share of exact exchange comes from the electronic permittivity in r²SCAN, and wasn't made self-consistent. Fitted to the screening in the random-phase approximation on r²SCAN's bands, its inverse range is 1.39 Å⁻¹.", "The search can still miss a lower structure. In 91 settled defects of a random sample, twelve further random starting structures at each charge that they held lowered the least energy at some Fermi level by over 0.1 eV in 11, in r²SCAN's first supercell. The median of those falls was 0.4 eV (17% of the gap), and the largest 1.9 eV. Counting unstable charges too, 27 of 424 states fell by over 0.1 eV. This record's values include no such further random structures.", "To scale any error here, 0.1 eV is 2.6% of this crystal's gap in HSE06. The tests and other runs of ours that the methods' notes cite mostly used earlier builds of the programs."], "on r²SCAN": ["Aligned by the mean electrostatic potential, HSE06's valence-band top lies 0.92 eV below r²SCAN's, and its conduction-band bottom 0.29 eV above r²SCAN's, whose gap is 2.66 eV with the supercell's settings. Unless it is said below, a deep level stays put while those edges move, so its depth changes by that edge's shift.", "With r²SCAN, VASP also relaxed the states that are stable or nearly so in a larger supercell, of 160 atoms whose images lie 13.1 Å apart, and corrected them likewise. That changed their energies by −0.02 eV at +1 with the hole trapped and −0.02 eV at 0. The results include those changes, while the structures and the relaxation that follows a capture are the first cell's. Any other charge takes the change of the nearest one that was repeated without a trapped carrier. Counting from the valence-band top, the first cell alone gave (+1/0) at 0.45 eV.", "At the level (+1/0) the hole is localised on a single O (one with 1 Be, 2 Mg and 1 Zn neighbours). Its energy is taken from the orbital that it empties, in the distorted cell with that orbital filled, since r²SCAN would spread it out, and moves with the valence-band top from r²SCAN to HSE06.", "At a charge of 0, it has 4 O at 1.70 to 1.74 Å, where Zn had 4 O at 1.98 Å. At a charge of +1 the defect has the localised hole. 72% of its orbital is on one O, with 8% on one Zn and 7% on another O nearby. The first O's bond to Be, of 1.74 Å, lengthens by 1.06 Å, its 2 bonds to Mg, of 2.01 Å, hardly change, and its bond to Zn, of 2.03 Å, shortens by 0.07 Å. The O moves 0.59 Å relative to those neighbours.", "At a charge of +2 it or the atoms near it can rearrange, but the best such structure that was found misses being stable by 0.68 eV where it comes nearest: it has 4 O at 1.59 to 1.73 Å, where Zn had 4 O at 1.98 Å, and lies 0.3 Å off the site, and 2 O atoms have moved 0.9 Å off their sites, and two O have formed a bond of 1.54 Å.", "These energies put the crystal 51 meV per atom above its competing phases of other formulas, so it is taken as level with them, which narrows the chemical potentials' range or fixes them.", "At a charge of +1 the defect can capture an electron from the conduction-band bottom, which frees 3.41 eV. The atoms then move, by 3.6 amu^½ Å in mass-weighted distance, and give 1.28 eV to phonons, so the emission peaks at 2.13 eV. Of that relaxation, 0.32 eV is the correction for the cell's size, mostly for the ions' polarisation beyond it. The motion and its forces are only those within the cell. By the forces that set off that motion, the phonons' mean energy is 46 meV, and so the Huang–Rhys factor is 28. That makes the band 0.57 eV wide at half its height in the cold, and 0.68 eV at 300 K. The two states' parabolas cross 0.89 eV up, which is the classical barrier to capture without light. Any error in HSE06's gap passes into these energies. Stiff modes rule the phonons' mean energy, so the Huang–Rhys factor is a lower bound. In our tests of an earlier version of this method in GaN, emission peaks were 0.15 to 0.9 eV too low, or 4 to 26% of its gap.", "O₂ is taken as no richer than at 1000 K and 1 bar, and all else is at 0 K. No growth is in equilibrium with so unstable a crystal. ", "HSE06 often makes so wide a gap too narrow, by a few tenths of an eV or, in the widest, by over 2 eV, so levels may lie further from one edge or both than is given, and one just inside the true gap may be missed. The edges' error also passes into the formation energies of charged states, and of those with a shallow or localised carrier.", "The chemical potentials rest on energies at 0 K in r²SCAN, by our DFT code, of the elements, the host and any competing phases, each relaxed within its symmetry and searched for lower magnetic states in small cells. Those phases were picked from lists of known and predicted crystals by earlier calculations and learned potentials' estimates, so one may have been missed. Unmeasured cells that seem to be only the host with a little of the guest weren't counted.", "The formation energy depends only on the difference between the two chemical potentials, and other pairs may give the same.", "Only the nearest neighbours are listed, so longer bonds may be left out."], "on HSE06": ["Our DFT code then relaxed the perfect cell and four of the defect's structures in HSE06, on the same lattice. The perfect cell's atoms moved by up to 0.01 Å, which gained 0.01 eV, and the defect's structures were given the same moves beforehand. The valence-band top and the gap of 3.87 eV are HSE06's by our DFT code for the crystal's own cell, whose atoms were relaxed likewise, but on a k-mesh and with its symmetry kept. That hardly changed the gap.", "At each structure's end our DFT code searched for a lower electronic state, with the net spin free. The atoms were held in that search, so it can miss a state that is lower only once they have moved. For the states that count it found none more than 0.03 eV lower.", "With r²SCAN, VASP also relaxed the states that are stable or nearly so in a larger supercell, of 160 atoms whose images lie 13.1 Å apart, and corrected them likewise. That changed their energies by −0.02 eV at +1 and −0.02 eV at 0. HSE06 wasn't run in that cell, and its energies at those charges are given the same changes. Any other charge takes the change of the nearest one that was repeated without a trapped carrier. Where its own hole is spread and not trapped, that state takes the change of the one without it.", "Its levels in HSE06 aren't settled, since the study in r²SCAN, with self-interaction taken out, traps a hole on it, and the hybrid binds it less than that study does, and by under 0.6 eV if at all, starting from a structure from that study.", "Counting from the valence-band top, the study from r²SCAN's energies, in the same gap, has (+1/0) at 0.45 eV. That study's energy at a charge of +1 isn't plain r²SCAN's, whose self-interaction tends to spread a carrier. The trapped hole's energy is taken from its orbital, as calculated in the same structure without that carrier.", "These further numbers aren't settled. By HSE06's own states, at +2, +1 and 0, (+1/0) lies 0.07 eV above the valence-band top."], "on DD-RSH-CAM": ["Our DFT code then relaxed the perfect cell and four of the defect's structures in DD-RSH-CAM, on the same lattice. The perfect cell's atoms moved by up to 0.01 Å, which gained 0.01 eV, and the defect's structures were given the same moves beforehand. The valence-band top and the gap of 5.73 eV are DD-RSH-CAM's by our DFT code for the crystal's own cell, whose atoms were relaxed likewise, but on a k-mesh and with its symmetry kept. That widened the gap by 0.01 eV. DD-RSH-CAM's share of exact exchange falls from 100% at short range to 30% at long range, which is the inverse of the crystal's electronic permittivity, and is half way between at 0.3 Å.", "At each structure's end our DFT code searched for a lower electronic state, with the net spin free. The atoms were held in that search, so it can miss a state that is lower only once they have moved. For the states that count it found none more than 0.03 eV lower.", "With r²SCAN, VASP also relaxed the states that are stable or nearly so in a larger supercell, of 160 atoms whose images lie 13.1 Å apart, and corrected them likewise. That changed their energies by −0.02 eV at +1 and −0.02 eV at 0. DD-RSH-CAM wasn't run in that cell, and its energies at those charges are given the same changes. Any other charge takes the change of the nearest one that was repeated without a trapped carrier. Where its own hole is spread and not trapped, that state takes the change of the one without it.", "As the Fermi level rises through the gap, the defect's charge goes from +2 to +1, then 0. (+2/+1) lies 0.99 eV above the valence-band top and 4.75 eV below the conduction-band bottom. (+1/0) lies 1.82 eV above the valence-band top and 3.91 eV below the conduction-band bottom. No negative state was found to be stable in the gap.", "Counting from the valence-band top, the study from r²SCAN's energies, in HSE06's gap of 3.9 eV, has (+1/0) at 0.45 eV. That puts (+1/0) 3.41 eV below HSE06's conduction-band bottom. That study's energy at a charge of +1 isn't plain r²SCAN's, whose self-interaction tends to spread a carrier. The trapped hole's energy is taken from its orbital, as calculated in the same structure without that carrier.", "At a charge of 0, it has 4 O at 1.71 to 1.74 Å, where Zn had 4 O at 1.98 Å. At a charge of +1, with one unpaired electron and 89% of the atoms' spin on one O, it has 3 O at 1.59 Å, where Zn had 4 O at 1.98 Å (of which 1 O is now 2.91 Å away), and lies 0.6 Å off the site.", "The defect's own relaxation in DD-RSH-CAM gained 0.11 eV at +2, 0.11 eV at +1 and 0.01 eV at 0. With self-interaction taken out, the study in r²SCAN traps a hole 0.45 eV from the valence-band top, at a charge of +1. Methods can differ by half an eV or more on such a carrier, even on one structure.", "At a charge of +1 the defect can capture an electron from the conduction-band bottom, which frees 3.91 eV. Of that relaxation, 0.31 eV is the correction for the cell's size, mostly for the ions' polarisation beyond it. The motion and its forces are only those within the cell. By the forces that set off that motion, the phonons' mean energy is 49 meV, and so the Huang–Rhys factor is 32. That makes the band 0.65 eV wide at half its height in the cold, and 0.76 eV at 300 K. The two states' parabolas cross 0.87 eV up, which is the classical barrier to capture without light. Any error in DD-RSH-CAM's gap passes into these energies. Stiff modes rule the phonons' mean energy, so the Huang–Rhys factor is a lower bound. This hybrid's light, as it's calculated here, wasn't checked against measurement.", "In our tests on oxides of Zn, Cd or main-group metals, DD-RSH-CAM's gap was usually wider than the measured one, in nine of them by 0.7 eV on average. So this gap may be too wide, and levels may lie nearer one edge or both than is given.", "The search didn't go past a charge of +2, at which two O are bonded to each other. Such a state can often take a further hole, so a higher charge may be stable.", "The search can miss holes that are trapped on separate anions, and the hybrid was given a further start for them only where its notes say so, on one choice of atoms. So a state with several holes may lie lower than any here, by some tenths of an eV or more, which would move or add levels on the valence band's side.", "At a charge of +2, some of the holes are in a bond between the host's own O atoms. In DD-RSH-CAM the lowest such bond that we found in the perfect crystal, calculated likewise, has its own level (+2/0) 0.93 eV above the valence-band top. To move two of the defect's holes into one far away would cost 1.06 eV at +2 (by that bond's energy in the first supercell).", "This Be has no valence electron left to give once the defect's charge is 0, so at +2 the further holes are on the host's atoms.", "Only the nearest neighbours are listed, so longer bonds may be left out."]}, "run_times": ["HSE06 single point, with a search for lower states, in our DFT code (64 atoms): 159 s on 8 vCPUs (AMD EPYC).", "HSE06 relaxation, with a search for lower states, in our DFT code, 5 runs (64 atoms): 133 to 1,003 s each on 8 vCPUs (AMD EPYC, Intel Xeon).", "HSE06 band edges of the host in our DFT code (8 atoms): 12 s on 16 vCPUs (AMD EPYC).", "HSE06 relaxation of the host's own cell in our DFT code (8 atoms): 16 s on 8 vCPUs (AMD EPYC).", "HSE06 band edges of the host in our DFT code (8 atoms): 24 s on 8 vCPUs (AMD EPYC).", "DD-RSH-CAM single point, with a search for lower states, in our DFT code, 2 runs (64 atoms): 240 to 584 s each on 8 vCPUs (AMD EPYC, Intel Xeon).", "DD-RSH-CAM relaxation, with a search for lower states, in our DFT code, 5 runs (64 atoms): 191 to 2,301 s each on 8 vCPUs (AMD EPYC, Intel Xeon).", "DD-RSH-CAM band edges of the host in our DFT code (8 atoms): 14 s on 16 vCPUs (AMD EPYC).", "DD-RSH-CAM relaxation of the host's own cell in our DFT code (8 atoms): 81 s on 8 vCPUs (Intel Xeon).", "DD-RSH-CAM band edges of the host in our DFT code (8 atoms): 54 s on 8 vCPUs (Intel Xeon).", "r²SCAN single point, with a search for lower states, in our DFT code, 3 runs (64 atoms): 29 to 51 s each on 8 vCPUs (AMD EPYC, Intel Xeon).", "r²SCAN single point of a reference in our DFT code, 2 runs (2 atoms): 3 to 6 s each on 8 vCPUs (AMD EPYC)."]}